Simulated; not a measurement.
{"formula": "TaFeRhIr", "space_group": "I-4m2", "property": "magnetocrystalline anisotropy and orbital moments", "method": {"name": "r²SCAN with spin–orbit coupling, in the projected form, by second variation, summed by tetrahedra, without the spins' canting", "program": "dft", "known_error": "On 20 ferromagnetic metals in our tests, given their measured structures and orders, it had the measured easy direction for 16 and the anisotropy constant within a factor of two for 10, but another order can reverse its sign. r²SCAN has no unique form for spins that can tilt. On 60 random magnets with small cells, in the DFT code but with smearing, older PAW data and coarser k-meshes, the spin–orbit part in its multicollinear form, which we trust less, differed from the projected form's by a median of 21%, and had the other sign for 6."}, "notes": ["With so heavy an element, second variation can be a third off a self-consistent result.", "The anisotropy is for 0 K, and includes the dipolar energy. We haven't tested the orbital moments against measurements.", "The remaining notes are on the crystal's structure and ground state.", "r²SCAN puts the magnetic metals Cr, Fe and Co too low in energy beside many of their compounds, so one that has been made can seem unstable, most of all where that element is among its competing phases.", "r²SCAN can give a metal moments that are too large, or that the real one lacks, and can choose the wrong order."], "values": {"anisotropy_constant_MJ_per_m3": 2.21, "anisotropy_energy_meV_per_magnetic_atom": 0.8, "easy_axis": "c", "direction_is_clear_of_the_k_point_error": true, "orbital_moments_μB": {"spins along c": {"Fe": 0.09}, "spins along a": {"Fe": 0.067}}}, "structure": {"cell": {"a": 3.989, "c": 7.279}, "sites": [["Ta", "2a", 0, 0, 0], ["Fe", "2b", 0, 0, 0.5], ["Rh", "2c", 0, 0.5, 0.25], ["Ir", "2d", 0, 0.5, 0.75]], "relaxed_in": "r²SCAN", "starting_structure": "a calculated one from the Alexandria database"}, "ground_state": {"method": "r²SCAN", "program": "dft", "energy_above_hull_meV_per_atom": 23, "magnetic_order": "antiferromagnetic"}, "notes_on_the_results": {"notes": ["In the calculated order, spins are opposed in all of the Fe–Fe pairs at 3.99 Å and in half at 4.60 Å. The real crystal's pattern can be another.", "Spin–orbit coupling is added to the collinear state by second variation. In r²SCAN the spin moments within atomic spheres are Fe ±3.05 μB.", "The easy axis is c. Spins at right angles to it, along a, cost 0.80 meV per magnetic atom more, so K = 2.21 MJ/m³, to within about 0.06 from the k-points and how they are summed.", "In meV per magnetic atom, the energy along a less that along c is made of +0.79 from spin–orbit coupling in second variation with smearing, −0.01 from removing the smearing and +0.01 from the dipolar fields between the atoms (without a sample's shape). Half the change in each element's spin–orbit energy is Ta −0.05, Fe +0.37, Rh −0.02, Ir +0.41. That splits what two elements cause together equally between them, and would add up to the first part if second order were exact.", "Orbital moments are means over a site's atoms, projected on orthogonalised (Löwdin) atomic orbitals, in second variation, and positive where parallel to the atom's spin.", "The dipolar part is summed over the spin density of the run without spin–orbit coupling. It leaves out each atom's field on itself, taking an atom to be all the points that lie nearest to it. With touching spheres as the atoms, it would be +0.02 meV per magnetic atom, in place of +0.01.", "In its projected form, r²SCAN sees the spin density only along the direction that is being tested, so a tilt of the spins away from that direction has no exchange field. Symmetry lets the spins cant when they lie along some of these directions. The projected form leaves out the energy of that canting, which can exceed the whole anisotropy, and reverse its sign.", "The finest k-mesh has 1,944 points. The directions' energies are summed on it by tetrahedra, which have no smearing but converge more slowly with the k-mesh. The density, the spin and orbital moments and the elements' shares have a Gaussian smearing of 0.1 eV. The PAW data and the cutoff, of 627 eV, are the defaults of the DFT code."]}, "run_times": {"this_property": ["r²SCAN single point (16 atoms, 243 k-points, spin-polarised): 2.0 min on 8 vCPUs (Intel Xeon).", "NumPy and SciPy, dipolar sum over the spin density: 14 s on 8 vCPUs (Intel Xeon).", "r²SCAN single point with force-theorem magnetic anisotropy, continued from the converged state (16 atoms, 243 k-points, 1,944-point k-mesh for the non-self-consistent bands, spin-polarised): 29 min on 8 vCPUs (Intel Xeon).", "Together these used 4.2 vCPU-hours."]}}